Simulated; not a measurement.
{"formula": "MoFe2B4", "space_group": "Immm", "property": "vacancy", "of": {"defect": "Mo vacancy", "charge": 0}, "method": {"name": "r²SCAN supercell, relaxed in a fixed cell", "program": "dft", "known_error": "In 25 pure metals the vacancy's energy was 0.3 eV from the measured one on average and up to 1.1 eV off; no alloy or metallic compound was checked, and of magnetic compounds only two oxides, whose O vacancies were 0.3 and 0.9 eV too high."}, "notes": ["It is in an antiferromagnetic supercell of 98 atoms that repeats every 9.1 Å.", "In the compound the chemical potential of Mo is at most its element's, and wherever it is lower, the vacancy costs less by as much.", "The remaining notes are on the crystal's structure and ground state.", "r²SCAN puts the magnetic metals Cr, Fe and Co too low in energy beside many of their compounds, so one that has been made can seem unstable, most of all where that element is among its competing phases.", "r²SCAN can give a metal moments that are too large, or that the real one lacks, and can choose the wrong order."], "caution": "The crystal's structure or ground state is in some doubt; see the notes after the results.", "structure": {"cell": {"a": 2.968, "b": 3.103, "c": 12.72}, "sites": [["Mo", "2a", 0, 0, 0], ["Fe", "4j", 0.5, 0, 0.1842], ["B", "4i", 0, 0, 0.4273], ["B", "4j", 0.5, 0, 0.3504]], "relaxed_in": "r²SCAN", "starting_structure": "a calculated one from the Materials Project"}, "values": {"formation_energy_with_its_atom_put_in_its_element_eV": 1.56, "the_same_with_no_atom_moved_eV": 1.93, "element_as": "bcc Mo (space group Im-3m)", "change_of_net_moment_muB": 0.0}, "ground_state": {"method": "r²SCAN", "program": "dft", "energy_above_hull_meV_per_atom": 30, "magnetic_order": "antiferromagnetic"}, "notes_on_the_results": {"notes": ["Relaxing moves the nearest atoms: 12 B by 0.06 Å inwards on average; 4 Fe by 0.03 Å inwards.", "A learned potential (PET-OMat) gave DFT its first guess, and found no other low minimum by pushing the atoms around this vacancy.", "The remaining notes are on the crystal's structure and ground state.", "In its magnetic order, a distortion strains the crystal by up to 0.2%, which is averaged out in the structure that is given."]}, "run_times": {"this_property": ["The learned potential PET-OMat, relaxations of a supercell with a vacancy (97 atoms, 1 defect position): 44 s on 16 vCPUs (Intel Xeon).", "r²SCAN relaxation in a fixed cell, 2 runs (3×3×3 k-mesh, spin-polarised): 3.3 min (97 atoms, 4 steps) and 5.2 min (98 atoms, 5 steps) on 16 vCPUs (Intel Xeon).", "r²SCAN single point, 4 runs (spin-polarised): from 9 s (14 atoms, 189 k-points) to 8.8 min (97 atoms, 210 k-points) on 16 vCPUs (AMD EPYC), summing to 11 min.", "Together these used 5.4 vCPU-hours.", "Its runs, timed or not, include those on the perfect crystal, but not any shared ones behind its element's energy."]}}